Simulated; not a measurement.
{"formula": "V5Ge3", "space_group": "I4/mcm", "property": "phonon-limited electrical resistivity", "method": {"name": "An attempt at harmonic phonons and their coupling to each spin's electrons by linear response in PBEsol, without spin–orbit coupling", "program": "dft", "known_error": "It leaves out magnons and disorder of the spins, and in our tests it gave 0.24 to 0.79 times the measured resistivities of seven magnets that are ordered at 300 K, and Fe's current a polarisation of 21%, against 77% measured in a film (arXiv:2412.20531)."}, "notes": ["It's in PBEsol since the DFT code's linear response in r²SCAN doesn't take magnets.", "The remaining notes are on the crystal's structure and ground state.", "r²SCAN can give a metal moments that are too large, or that the real one lacks, and can choose the wrong order."], "caution": "The crystal's structure or ground state is in some doubt; see the notes after the results.", "values": {"resistivity_300K_microohm_cm": null}, "structure": {"cell": {"a": 9.584, "c": 4.824}, "sites": [["V", "4b", 0, 0.5, 0.25], ["V", "16k", 0.0763, 0.228, 0], ["Ge", "4a", 0, 0, 0.25], ["Ge", "8h", 0.165, 0.665, 0]], "relaxed_in": "r²SCAN", "starting_structure": "a calculated one from the Materials Project"}, "ground_state": {"method": "r²SCAN", "program": "dft", "energy_above_hull_meV_per_atom": 0, "magnetic_order": "antiferromagnetic"}, "notes_on_the_results": {"notes": ["No value is given. PBEsol loses its moments, so the response would be of another state than the ground state's. Either state may be the real one.", "The remaining notes are on the crystal's structure and ground state.", "Learned potentials relaxed some other structures of this formula and put them higher, and DFT didn't calculate them, so one may still be lower."]}, "run_times": {"this_property": ["PBEsol single point, 2 runs (16 atoms): 13 s (45 k-points, spin-polarised) and 33 s (648 k-points) on 4 vCPUs (AMD EPYC).", "PBEsol single point (16 atoms, 648 k-points, spin-polarised): 21 s on 16 vCPUs (AMD EPYC).", "PBEsol relaxation (16 atoms, 160 k-points, 6 steps): 25 s on 4 vCPUs (AMD EPYC).", "Together these used 10 vCPU-minutes."]}}